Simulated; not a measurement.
{"formula": "Y3IrGa3", "space_group": "C2/m", "property": "surface energy and work function", "of": {"face": "(2 0 -1)", "termination": "Y, with Y at 0.21 Å and Ga at 0.36 Å beneath it as cut"}, "method": {"name": "r²SCAN on a slab", "program": "dft", "known_error": "In our r²SCAN tests, work functions were 0.2 eV too low on average and up to 0.7 (37 faces of 16 crystals), and five elements' mean surface energies within 21% of measurement; compounds' are untested."}, "notes": ["The surface stress is rough: in our test on one face of a metal, it went from 0.8 to 1.9 N/m with the mesh and the thickness.", "The cut breaks 19.4 Y–Y (3.55 to 3.89 Å), 14.1 Y–Ga (3.10 to 3.23 Å), 3.5 Y–Ir (3.13 Å) and 1.8 Ga–Ga (2.82 Å) bonds per nm², for the two new faces together.", "The slab is bare and stoichiometric. A learned potential (PET-OMat) chose its cut and starting positions, from which r²SCAN relaxed it. A reconstruction may have been missed, and no other thickness was tried.", "The values leave out spin–orbit coupling."], "values": {"surface_energy_J_per_m2": 0.95, "work_function_eV": 3.0, "tensile_surface_stress_averaged_over_directions_N_per_m": 0.5, "outer_atoms_move_out_from_slab_middle_A": {"Y": -0.26}}, "structure": {"cell": {"a": 10.829, "b": 4.282, "c": 14.052, "beta": 109.67}, "sites": [["Y", "4i", 0.028, 0, 0.3825], ["Y", "4i", 0.1051, 0, 0.922], ["Y", "4i", 0.2373, 0, 0.238], ["Ir", "4i", 0.2537, 0, 0.6014], ["Ga", "4i", 0.3616, 0, 0.4625], ["Ga", "4i", 0.3923, 0, 0.9241], ["Ga", "4i", 0.4666, 0, 0.7658]], "relaxed_in": "r²SCAN", "starting_structure": "a calculated one from the Alexandria database", "slab": {"atoms": 28, "thickness_A": 10.8, "surface_cell": {"a": 4.28, "b": 13.42, "gamma": 80.8}}}, "ground_state": {"method": "r²SCAN", "program": "dft", "energy_above_hull_meV_per_atom": 12, "magnetic_order": "none"}, "run_times": {"this_property": ["The learned potential PET-OMat, first guess at the structure, which DFT may not use (14 atoms): 11 s on 4 vCPUs (AMD EPYC).", "The learned potential PET-OMat, screening and relaxations of candidate slabs, 3 runs (at most 112 atoms): from 44 s (1 face) to 4.8 min (16 faces) on 16 vCPUs, summing to 6.5 min.", "r²SCAN relaxation in a fixed cell, 3 runs (cell with vacuum): from 22 s (14 atoms, 81 k-points, 7 steps) to 3.2 min (70 atoms, 12 k-points, 8 steps) on 16 vCPUs (Intel Xeon), summing to 4.9 min.", "r²SCAN single point, 6 runs: from 31 s (14 atoms, 169 k-points, cell with vacuum) to 2.3 min (14 atoms, 620 k-points) on 16 vCPUs (Intel Xeon), summing to 7.2 min.", "Together these used 5.0 vCPU-hours.", "These runs were for 3 cuts of its faces together."]}}